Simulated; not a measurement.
{"formula": "Cr2VS4", "space_group": "C2/m", "property": "magnetic ground state among collinear orders", "method": {"name": "r²SCAN", "program": "dft", "known_error": "On insulators without a U in our tests, it told rightly whether a magnet has a net moment or is an antiferromagnet in 124 of 135, missed measured ordered moments by 0.4 μB on average, and gave an order to 9 of 22 that really have none. Its competing phases and elements may have used any of our builds. Put on one zero, their energies agreed within 0.13 meV per atom in nine of ten, but about one magnetic run in fifty ended in another state."}, "notes": ["The moments are spins alone, and a site's is that within a sphere whose radius is about 0.4 of its atom's shortest bond."], "caution": "Some of these results are doubtful; see the notes after them.", "structure": {"cell": {"a": 12.825, "b": 3.415, "c": 6.045, "beta": 117.54}, "sites": [["Cr", "4i", 0.2569, 0, 0.2724], ["V", "2a", 0, 0, 0], ["S", "4i", 0.128, 0, 0.4556], ["S", "4i", 0.3661, 0, 0.0309]], "relaxed_in": "r²SCAN", "starting_structure": "a calculated one from the Alexandria database"}, "values": {"magnetic_order": "antiferromagnetic", "kind_of_order_is_decided_in_this_method": true, "net_moment_μB_per_formula_unit": 0.0, "site_moments_μB": {"Cr": [2.61, -2.61], "V": [2.14, -2.14]}, "list_of_orders_from_another_structure_or_filling": [{"order": "the ground state's order (spins opposed in all of the Cr–V pairs at 2.92 Å, half of the Cr–Cr pairs at 3.31 Å, half at 3.64 Å, half of the Cr–V pairs at 4.39 Å and 1/4 at 4.49 Å)", "energy_meV_per_magnetic_atom": -141}, {"order": "Cr opposed to V (spins opposed in all of the Cr–V pairs at 2.92 Å, none of the Cr–Cr pairs at 3.31 Å, none at 3.64 Å, all of the Cr–V pairs at 4.39 Å and all at 4.49 Å)", "energy_meV_per_magnetic_atom": -76}, {"order": "spins opposed in half of the Cr–V pairs at 2.92 Å, all of the Cr–Cr pairs at 3.31 Å, all at 3.64 Å, half of the Cr–V pairs at 4.39 Å and half at 4.49 Å", "energy_meV_per_magnetic_atom": -47}, {"order": "parallel spins", "energy_meV_per_magnetic_atom": 0}]}, "ground_state": {"method": "r²SCAN", "program": "dft", "energy_above_hull_meV_per_atom": 0}, "notes_on_the_results": {"notes": ["By their coarse meshes of k-points, the list's energies can be several meV off.", "The runs in the list of orders had another structure, spin state or filling of the orbitals than the ground state, so their energies don't measure the coupling of its spins.", "Learned potentials relaxed some other structures of this formula and put them higher, and DFT didn't calculate them, so one may still be lower.", "Spins are opposed in all of the Cr–V pairs at 2.92 Å and in half of the Cr–Cr pairs at 3.31 Å.", "This is the lowest state found from 26 collinear starts. The list's distances and energies, per Cr or V atom, are from rougher runs with fewer k-points, on one structure close to the final one. With the two compared states relaxed and with the full k-points, this state lies 101 meV per Cr or V atom below parallel spins. The list leaves out further states, from −36 up. In the list, the state at 0 is a metal.", "Parallel spins gain 57 meV per Cr or V atom when they are relaxed from the opposed order's symmetrised structure, with the net moment held at 9 μB in the primitive cell, instead of the 7.1 that they had reached freely. That shifts atoms by up to 0.06 Å, and the gain includes any tilts or other moves that come with it. The comparison of the orders is with that state.", "In its magnetic order, a distortion strains the crystal by up to 0.3% and shifts atoms by up to 0.04 Å, which is averaged out in the structure that is given.", "Without a U, the gap in r²SCAN of a compound with moments on an open d shell can be several times too narrow."]}}